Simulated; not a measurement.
{"formula": "Li4Al3Ge3O12Br", "space_group": "P-43n", "property": "band gap", "method": {"name": "HSE06, without phonons or spin–orbit coupling, but for the values that name the coupling", "program": "dft"}, "notes": ["The change that spin–orbit coupling makes to the gap is from HSE06 made self-consistent with it."], "values": {"band_gap_eV": 5.3, "gap_type": "indirect, but nearly direct", "valence_top_at": "M", "conduction_bottom_at": "Γ", "least_direct_gap_eV": 5.31, "least_direct_gap_at": "Γ", "band_gap_with_spin_orbit_eV": 5.17, "gap_type_with_spin_orbit": "direct", "valence_top_with_spin_orbit_at": "Γ", "least_direct_gap_with_spin_orbit_eV": 5.17}, "structure": {"cell": {"a": 8.645}, "sites": [["Li", "8e", 0.1791, 0.1791, 0.1791], ["Al", "6c", 0.25, 0.5, 0], ["Ge", "6d", 0.25, 0, 0.5], ["O", "24i", 0.0971, 0.3621, 0.6384], ["Br", "2a", 0, 0, 0]], "relaxed_in": "r²SCAN", "starting_structure": "a calculated one from the Materials Project"}, "ground_state": {"method": "r²SCAN", "program": "dft", "energy_above_hull_meV_per_atom": 2, "band_gap_eV": 4.48, "magnetic_order": "none"}, "notes_on_the_results": {"on_the_method": {"known_error": "In our tests on crystals other than halides to which it gave 4 to 6 eV, HSE06 missed 14 measured band gaps by 0.4 eV on average, nearly always too narrow, and 28 edges of absorption by as much, either way."}}, "run_times": {"this_property": ["HSE06 single point with band energies (46 atoms, 3×3×3 k-mesh, bands at 3 k-points): 50 s on 32 vCPUs (AMD EPYC).", "r²SCAN+SOC single point with band energies (46 atoms, 3×3×3 k-mesh, with a search for the band edges over many further k-points): 32 s on 16 vCPUs (AMD EPYC).", "HSE06+SOC single point with band energies (46 atoms, 3×3×3 k-mesh, bands at 1 k-point): 5.9 min on 32 vCPUs (AMD EPYC).", "Together these used 3.8 vCPU-hours."]}}